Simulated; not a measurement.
{"fragment": "HF", "formula": "HF", "face": "Rh(100)", "about": "Part of a network of reactions for the thermal atomic layer deposition of Rh on itself. The slab was cut from the crystal at rev-vdW-DF2's lattice (a = 3.811 Å), and is 7.6 Å thick, with its lowest 60% of atoms held. In rev-vdW-DF2 its surface energy is 14% above that of the lowest face that was tried, (111). In rev-vdW-DF2's tests of this slab with Cl, CO and an adatom, a finer k-mesh than the energies' moved an energy of adsorption by up to 0.01 eV (0.6%), a wider cell (where the site was the same) by 0.007 eV (0.4%), and more held layers by 0.02 eV (1.1%), where the percentages are of those energies' mean size.", "method": "Plane-wave PAW DFT. rev-vdW-DF2 made the structures and vibrations, from starts that learned potentials proposed, and r²SCAN+rVV10, optB88-vdW and RPBE are single points on those structures. optB88-vdW is close kin to rev-vdW-DF2, so their agreement shows little, and RPBE has no dispersion, so it binds large fragments too weakly. A star marks what is adsorbed. Each fragment is alone in its cell on a clean face, where a film that grows is crowded and rough. Energies are electronic, with no zero-point energy unless they say so. The slab is Rh80, with its lowest 48 atoms held, in a cell of 1.16 nm² by 25 Å, with a dipole correction. Its k-mesh is 2×2 shifted for structures and 3×3 for energies, which are extrapolated from a Gaussian smearing of 0.2 eV. Each energy had a search for lower electronic states. rev-vdW-DF2's also tested for a magnet, and the other methods have spin only where it found one. Free molecules and solids were relaxed in rev-vdW-DF2 too, in cells and meshes of their own, and each method has one cutoff for them and the slab. Atoms count as bonded within 1.22 times the sum of their covalent radii plus 0.1 Å, and hollows of different stacking aren't told apart. Wavenumbers are with the slab held still, so by the reduced mass the stretch of a bond to one of its atoms is too low, by up to about half where that atom is much the lighter.", "search": "The learned potential PET-MAD relaxed 32 starts, which were made by docking it at random sites. It then tried 16 changes to the lowest. Another learned potential relaxed 48 more starts. DFT relaxed 5 of the proposed structures.", "known_errors": ["Against 9 binding energies of H, O and small molecules on Ru, Rh and Ir, derived from measurements, the mean absolute error was 0.33 eV (29% of the mean size) in rev-vdW-DF2, 0.49 (43%) in r²SCAN+rVV10, 0.33 (29%) in optB88-vdW and 0.29 (25%) in RPBE. In rev-vdW-DF2, all of them were too strong. RPBE's error is mostly that of NH₃ and two alkanes, which it binds too weakly or not at all. In rev-vdW-DF2, 7 differences between them of over 0.2 eV (0.61 on average) were 25% off, and 100% had the right sign. So rev-vdW-DF2 missed our pass mark (0.2 eV and 25%, with differences under 50% off and 85% right in sign). Trends between faces are barely tested. No measured case had a halogen, a precursor or a large ligand, or was on Mo or a compound.", "A random 75 early fragments were searched again, about three times as hard and from another seed. In rev-vdW-DF2 that found a state over 0.1 eV lower (3% of a mean formation energy) in 6 of them, by at most 0.8 eV. The larger ones among them had had about 50 to 65 starts on PET-MAD, where later ones have 112."], "adsorption_energy_eV": {"reaction": "HF(g) → HF*", "rev-vdW-DF2": -0.21, "r²SCAN+rVV10": -0.3, "optB88-vdW": -0.23, "RPBE": -0.03, "range": "0.27 eV, 140% of their mean size (0.09 eV without RPBE)", "signs": "too near zero to tell"}, "desorption": {"about": "Whole, by detailed balance with an ideal gas, assuming that every collision sticks with no barrier, on 15 sites a nm². It may react sooner. The adsorbate's atoms vibrate harmonically on a rigid slab, with imaginary modes and those under 50 cm⁻¹ raised to that, which understates the entropy of what is loosely bound.", "°C": [200, 300, 400], "rev-vdW-DF2_zero_point_change_on_adsorbing_eV": 0.01, "free_energy_of_adsorption_at_10_Pa_eV": {"rev-vdW-DF2": [0.67, 0.85, 1.02], "r²SCAN+rVV10": [0.58, 0.76, 0.93], "optB88-vdW": [0.65, 0.83, 1.0]}, "log10_rate_constant_per_s": {"rev-vdW-DF2": [11.4, 11.7, 11.8], "r²SCAN+rVV10": [10.5, 10.9, 11.2], "optB88-vdW": [11.2, 11.5, 11.7], "range": [0.9, 0.8, 0.6]}, "unbound_at_this_structure_or_too_weakly_bound_for_a_rate_in": ["RPBE"]}, "in_rev-vdW-DF2": {"bonded": "no bond to the slab", "bonds_to_the_slab_Å": "none, and the nearest contact is 2.72 Å", "own_bonds_Å": {"F1–H2": 0.95}, "bader_charge_e": -0.09, "bader_charges_e": {"F1": -0.72, "H2": 0.64}, "work_function_eV": {"clean": 5.37, "with_it": 5.71}, "largest_move_of_a_slab_atom_Å": 0.02, "wavenumbers_cm-1": "22 28 69 174 313 3455", "structure_Å": "F1 0.00 0.00 2.71; H2 0.45 -0.44 2.00"}, "run_times": ["a search for a fragment's poses with the learned potential PET-MAD (82 atoms): 190 s on 16 vCPUs (Intel Xeon).", "relaxations with a learned potential, and not DFT (82 atoms): 3 s on one shared H100.", "rev-vdW-DF2 relaxation of a slab, 6 runs (80 to 82 atoms): 67 to 779 s each on 16 vCPUs (AMD EPYC, Intel Xeon).", "rev-vdW-DF2 single point on a slab, with a search for lower electronic states, 3 runs (80 to 82 atoms): 36 to 509 s each on 16 vCPUs (AMD EPYC).", "r²SCAN+rVV10 single point on a slab, with a search for lower electronic states, 2 runs (80 to 82 atoms): 157 to 264 s each on 16 vCPUs (AMD EPYC, Intel Xeon).", "optB88-vdW single point on a slab, with a search for lower electronic states, 2 runs (80 to 82 atoms): 129 to 190 s each on 16 vCPUs (Intel Xeon).", "RPBE single point on a slab, with a search for lower electronic states, 2 runs (80 to 82 atoms): 68 to 153 s each on 16 vCPUs (Intel Xeon).", "rev-vdW-DF2 force constants of an adsorbate by finite differences in the DFT code (82 atoms): 292 s on 16 vCPUs (AMD EPYC)."]}